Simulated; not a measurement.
{"formula": "NbFeSb", "space_group": "F-43m", "property": "point defect", "of": {"defect": "As on Sb's site"}, "method": {"name": "r²SCAN supercell at one k-point, searched from several starting structures in PBEsol, corrected for its size, and set against HSE06's band edges", "program": "VASP 6.6.1, with our DFT code for the band edges and the permittivity, and pydefect 0.10.1 for the correction"}, "notes": ["An electron that might trap itself beside it wasn't sought. Only the nearest neighbours are listed, so longer bonds may be left out. HSE06 may make the gap of a non-magnetic compound of Fe far too wide, as it does pyrite's by over 1 eV, so levels may lie nearer one edge or both than is given. The edges' error also passes into the formation energies of charged states, and of those with a shallow or localised carrier."], "caution": "The crystal's structure or ground state is in some doubt; see the notes after the results.", "values": {"host_band_gap_eV": 1.26, "stable_charges": [0], "transition_levels": [], "formation_energy_with_fermi_level_at_valence_band_top_eV": {"0": 0.52}, "formation_energy_with_fermi_level_in_mid_gap_eV": 0.52, "growth_for_these_energies": {"favours_the_defect": "most", "chemical_potentials_from_elements_at_0_K_eV": {"As": -1.01, "Sb": -0.19}, "in_equilibrium_with": ["elemental Fe", "solid NbAs from the Materials Project"]}}, "structure": {"cell": {"a": 5.925}, "sites": [["Nb", "4a", 0, 0, 0], ["Fe", "4c", 0.25, 0.25, 0.25], ["Sb", "4b", 0.5, 0.5, 0.5]], "relaxed_in": "r²SCAN", "starting_structure": "a calculated one from the Materials Project"}, "ground_state": {"method": "r²SCAN", "program": "our DFT code", "energy_above_hull_meV_per_atom": 0, "magnetic_order": "none"}, "notes_on_the_results": {"notes": ["Charges from +2 to −2 were calculated, in a supercell of 48 atoms whose images lie 10.3 Å apart. There, at one mean-value k-point, away from Γ, VASP relaxed 16 defect structures with PBEsol, and then, with r²SCAN, the best at each charge that the defect held. A relaxation stops, often at its first step in the second functional, once it is predicted to gain under 4 meV more in the first or 8 meV in the second, and that gain is counted. One that runs out of steps may have up to 50 meV left. The size correction (after Kumagai and Oba) uses a static permittivity of 41.", "Aligned by the mean electrostatic potential, HSE06's valence-band top lies 0.39 eV below r²SCAN's, and its conduction-band bottom 0.14 eV above r²SCAN's, whose gap is 0.73 eV with the supercell's settings. These values leave out spin–orbit coupling, which hardly changes the ground state's gap. Unless it is said below, a deep level stays put while those edges move, so its depth changes by that edge's shift.", "The defect is neutral at every Fermi level, with no level in the gap.", "At a charge of 0, it has 4 Fe at 2.49 Å and 6 Nb at 2.91 Å, where Sb had 4 Fe at 2.57 Å and 6 Nb at 2.96 Å.", "The remaining notes are on the crystal's structure and ground state.", "Without spin–orbit coupling, a narrow gap in r²SCAN of a compound of Sb, Te, Hg or Tl can be too wide as well as too narrow."], "on_the_method": {"known_error": "This sort of defect wasn't checked systematically, but donors' levels deeper than 0.1 eV were 0.4 eV from measured ones on average, and anion vacancies' 0.6 eV; formation energies were 0.5 eV off for Schottky and Frenkel pairs, nearly all in halides, and a like calculation of neutral oxygen vacancies was 0.8 eV off."}}, "run_times": {"this_property": ["Our DFT code, r²SCAN single point (3 atoms, 6×6×6 k-mesh): 4 s on 4 vCPUs (AMD EPYC).", "Our DFT code, HSE06 single point with band energies (3 atoms, 7×7×7 k-mesh, bands at 4 k-points): 35 s on 16 vCPUs (AMD EPYC).", "Our DFT code, r²SCAN single point with band energies (3 atoms, 7×7×7 k-mesh, bands at 4 k-points): 4 s on 4 vCPUs (AMD EPYC).", "Our DFT code, r²SCAN DFPT Γ-point phonons, permittivity and Born charges with their ground state (3 atoms, 432 k-points, further k-points of its own for the field's response): 15 s on 4 vCPUs (AMD EPYC).", "pydefect, finite-size charge corrections, 13 runs: 1 to 2 s each on 4 vCPUs (AMD EPYC), summing to 25 s.", "Its runs, timed or not, include those on the perfect crystal, and any on an element, but not those behind its hull of competing phases."]}}